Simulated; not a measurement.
{"formula": "MnPtCuGa", "space_group": "F-43m", "property": "magnetocrystalline anisotropy and orbital moments", "method": {"name": "r²SCAN with spin–orbit coupling, by second variation with a local stand-in for r²SCAN's exchange–correlation kernel in the spins' response", "program": "dft", "known_error": "We haven't tested its orbital moments against measurements."}, "notes": ["Orbital moments are means over a site's atoms, within atomic spheres, in second variation, and positive where parallel to the atom's spin.", "The finest k-mesh has 729 points, with 44 empty bands and a smearing of 0.1 eV.", "The remaining notes are on the crystal's structure and ground state.", "r²SCAN can give a metal moments that are too large, or that the real one lacks, and can choose the wrong order."], "structure": {"cell": {"a": 6.071}, "sites": [["Mn", "4a", 0, 0, 0], ["Pt", "4c", 0.25, 0.25, 0.25], ["Cu", "4d", 0.75, 0.75, 0.75], ["Ga", "4b", 0.5, 0.5, 0.5]], "relaxed_in": "r²SCAN", "starting_structure": "a calculated one from the Open Quantum Materials Database"}, "values": {"anisotropy_constant_MJ_per_m3": null, "spin_magnetisation_T": 0.86, "orbital_moments_μB": {"spins along a": {"Mn": 0.009, "Pt": 0.024}}}, "ground_state": {"method": "r²SCAN", "program": "dft", "energy_above_hull_meV_per_atom": 54, "magnetic_order": "ferromagnetic"}, "notes_on_the_results": {"notes": ["Spin–orbit coupling is added to the collinear state by second variation. In r²SCAN the spin moments within atomic spheres are Mn 3.91, Pt 0.15, Cu 0.04, Ga −0.04 μB.", "The crystal and its order are cubic, so to second order in the coupling no direction is favoured. The fourth-order constant that is left isn't calculated. In a metal it is usually some hundredths of a MJ/m³, but can be much more where an atom has a large orbital moment."]}, "run_times": {"this_property": ["r²SCAN single point with force-theorem magnetic anisotropy (4 atoms, 9×9×9 k-mesh, spin-polarised): 26 s on 4 vCPUs (AMD EPYC)."]}}